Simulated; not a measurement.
{"formula": "Zr5GaSn3", "space_group": "P6_3/mcm", "property": "Mössbauer parameters", "of": {"nucleus": "119Sn"}, "method": {"name": "r²SCAN", "program": "dft", "known_error": "In our tests its isomer shifts missed 27 measured ones by 0.12 mm/s on average, and its splittings were typically a quarter off, and too large for tin(II)."}, "notes": ["The parameters are for atoms at rest. Velocities are for the γ ray of 23.87 keV. The splitting has the sign of eQVzz, for the excited level's tabulated quadrupole moment Q of −132 mb (Stone, IAEA, INDC(NDS)-0833, 2021).", "The isomer shift is against CaSnO₃ or SnO₂, from the density at the nucleus by a straight line that is fitted to the measured shifts of 27 sites. How well it ranks similar crystals hasn't been tested.", "Spin–orbit coupling is left out, which can move the gradients at and beside Sn. In our tests it moved some heavy elements' by next to nothing, and Bi's in Bi₂Se₃ by over half."], "structure": {"cell": {"a": 8.697, "c": 5.892}, "sites": [["Zr", "4d", "1/3", "2/3", 0], ["Zr", "6g", 0.2647, 0, 0.25], ["Ga", "2b", 0, 0, 0], ["Sn", "6g", 0.6111, 0, 0.25]], "relaxed_in": "r²SCAN", "starting_structure": "a measured one from the Crystallography Open Database"}, "values": {"sites": {"Sn": {"isomer_shift_mm_per_s": 1.69, "quadrupole_splitting_mm_per_s": 0.82, "Vzz_1e21_V_per_m2": -8.99, "asymmetry": 0.77, "Vzz_axis": "at right angles to c"}}}, "ground_state": {"method": "r²SCAN", "program": "dft", "energy_above_hull_meV_per_atom": 0, "magnetic_order": "none"}, "notes_on_the_results": {"notes": ["By Löwdin's projections, Sn's valence shell holds 1.32 s and 3.08 p electrons, of which the p orbital along the axis of Vzz holds 1.11 electrons, and the two across it 0.99 each on average. These counts move charge from anions to cations, so they compare only between sites with like neighbours, and to about 0.03 electron. In our tests an imbalance of under 0.2 electron followed the gradient poorly. In a few test crystals an s electron was worth about +3.6 mm/s of shift, and a p electron −0.4."]}, "run_times": {"this_property": ["r²SCAN single point with electric field gradients, 2 runs (18 atoms): 14 s (704 k-points) and 14 s (324 k-points) on 16 vCPUs (AMD EPYC).", "r²SCAN single point (18 atoms, 324 k-points): 16 s on 16 vCPUs (AMD EPYC).", "Together these used 12 vCPU-minutes."]}}